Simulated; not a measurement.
{"formula": "MgZn3Te4", "space_group": "I-42m", "property": "effective masses", "method": {"name": "r²SCAN+rVV10 without spin–orbit coupling or phonons, as the bare bands' conductivity masses, averaged over each edge's carriers at 300 K", "program": "The DFT code and BoltzTraP2 26.3.1", "known_error": "In our tests against HSE06 with spin–orbit coupling, r²SCAN's mean masses were 8% off for the electrons of 12 semiconductors and 13% off for the holes of nine, which were mostly too light."}, "notes": ["A carrier's mass is the harmonic mean over directions.", "The distance to the next band is the least at one k-point, among the states within 0.1 eV of the edge.", "Spin–orbit coupling on its heavy atoms can change the masses markedly.", "The remaining notes are on the crystal's structure and ground state.", "The gap in r²SCAN+rVV10 is typically 20 to 30% too narrow, by our tests.", "With spin–orbit coupling a gap in r²SCAN+rVV10 is usually too narrow, so it needn't be nearer the real one than the gap without."], "structure": {"cell": {"a": 6.179, "c": 12.32}, "sites": [["Mg", "2a", 0, 0, 0], ["Zn", "2b", 0, 0, 0.5], ["Zn", "4d", 0, 0.5, 0.25], ["Te", "8i", 0.2409, 0.2409, 0.3713]], "relaxed_in": "r²SCAN+rVV10", "starting_structure": "a calculated one from the Alexandria database"}, "values": {"electron_mass_mₑ": 0.15, "electron_masses_by_direction_mₑ": {"in the ab plane": 0.15, "along c": 0.16}, "electron_density_of_states_mass_mₑ": 0.15, "effective_density_of_conduction_states_at_300_K_per_cm3": 1.4e+18, "conduction_bottom_at": "Γ", "distance_to_the_next_conduction_band_eV": 0.63, "hole_mass_mₑ": 0.59, "hole_masses_by_direction_mₑ": {"in the ab plane": 0.59, "along c": 0.59}, "hole_density_of_states_mass_mₑ": 1.8, "effective_density_of_valence_states_at_300_K_per_cm3": 6.1e+19, "valence_top_at": "Γ", "distance_to_the_next_valence_band_eV": 0.0}, "ground_state": {"method": "r²SCAN+rVV10", "program": "dft", "energy_above_hull_meV_per_atom": 14, "magnetic_order": "none"}, "notes_on_the_results": {"notes": ["Three bands meet at the valence top."]}, "run_times": {"this_property": ["r²SCAN+rVV10 single point with band energies (8 atoms, 36 k-points, bands at 30 k-points): 17 s on 4 vCPUs (AMD EPYC).", "r²SCAN+rVV10 single point with band energies, 5 runs (8 atoms, 36 k-points): from 12 s (bands at 133 k-points) to 32 s (bands at 258 k-points) on 16 vCPUs, summing to 1.8 min.", "BoltzTraP2, band interpolation and Boltzmann transport (8 atoms, 4 bands, 642 irreducible k-points): 11 s on 4 vCPUs (AMD EPYC).", "Together these used 30 vCPU-minutes."]}}